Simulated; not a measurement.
{"formula": "Rb3Ce2ScS6", "space_group": "C2/m", "property": "effective masses", "method": {"name": "r²SCAN+rVV10 without spin–orbit coupling or phonons, as the bare bands' conductivity masses, averaged over each edge's carriers at 300 K", "program": "The DFT code and BoltzTraP2 26.3.1", "known_error": "We have no test on magnets or on bands as narrow as its holes', whose masses depend strongly on the functional, and whose real carriers often hop as small polarons."}, "notes": ["A carrier's mass is the harmonic mean over directions.", "The distance to the next band is the least at one k-point, among the states within 0.1 eV of the edge.", "A density-of-states mass is that of one band with both spins which would hold as many carriers.", "The moments are held in their order, which a real crystal may have lost at 300 K. Another order, even of nearly the same energy, can halve or double a heavy mass.", "Values are capped at 50 mₑ. A heavier mass is only rough, and the interpolation's noise can make it far too light.", "Coordinates of k are in the reciprocal axes of the conventional cell.", "The remaining notes are on the crystal's structure and ground state.", "r²SCAN leaves the 4f electron of trivalent Ce at the Fermi level, which can make an insulator a metal. A partly filled 4f shell has several states in r²SCAN, and a calculation can end in one that is up to 0.1 eV per atom above the lowest.", "Beside the open 4f shell of trivalent Ce, Eu or Yb, the gap in r²SCAN+rVV10 usually opens at the 4f levels, and was 4 to 8 times too narrow in our tests on five oxides.", "r²SCAN+rVV10 can choose the wrong magnetic order, or give one to a crystal that really has none."], "caution": "Some of these results are doubtful; see the notes after them.", "values": {"electron_mass_mₑ": 0.91, "electron_masses_by_direction_mₑ": {"at 11° from [101]": 0.87, "along b": 0.88, "at 5° from [10−1]": 1.0}, "electron_density_of_states_mass_mₑ": 0.99, "effective_density_of_conduction_states_at_300_K_per_cm3": 2.5e+19, "conduction_bottom_at": "zone-boundary point k = (0, 1, 0)", "distance_to_the_next_conduction_band_of_its_spin_eV": 0.19, "distance_to_the_conduction_bottom_of_the_other_spin_eV": 0.1, "hole_mass_mₑ": "over 50", "hole_masses_by_direction_mₑ": {"along b": 33, "along a": 34, "normal to the ab plane": "over 50"}, "hole_density_of_states_mass_mₑ": 14, "effective_density_of_valence_states_at_300_K_per_cm3": 1.3e+21, "valence_top_at": "zone-boundary point k = (0, 0, 0.5)", "distance_to_the_next_valence_band_of_its_spin_eV": 0.0, "distance_to_the_valence_top_of_the_other_spin_eV": 2.01}, "structure": {"cell": {"a": 7.118, "b": 12.325, "c": 7.953, "beta": 107.4}, "sites": [["Rb", "2a", 0, 0, 0], ["Rb", "4g", 0, 0.33, 0], ["Ce", "4h", 0, 0.1664, 0.5], ["Sc", "2d", 0, 0.5, 0.5], ["S", "4i", 0.2534, 0, 0.6945], ["S", "8j", 0.2203, 0.3442, 0.6932]], "relaxed_in": "r²SCAN+rVV10", "starting_structure": "a calculated one from the Alexandria database"}, "ground_state": {"method": "r²SCAN+rVV10", "program": "dft", "energy_above_hull_meV_per_atom": 22, "magnetic_order": "ferromagnetic", "kind_of_order_is_decided_in_this_method": false}, "notes_on_the_results": {"notes": ["Holes, whose edge lies at the zone-boundary point k = (0, 0, 0.5): 33.2 mₑ along b, 34.2 along a and 1700 normal to the ab plane, with a harmonic mean of 50. Their density-of-states mass, that of one band with both spins which would hold as many carriers as all their valleys do, is 13.6 mₑ. At the edge's own wavevector, the next band of its spin lies 0.11 eV lower. Among the states within 0.1 eV of the edge, that vertical distance falls to zero. The other spin's edge lies about 2.01 eV lower.", "The gap of these bands, 0.58 eV, is well under HSE06's, 2.81, so their edges may be other states than the real ones, or have other shapes.", "The conduction band may be cerium's 4f, which r²SCAN misplaces.", "The remaining notes are on the crystal's structure and ground state.", "The magnetic order is undecided, since the lowest states are too close to rank with confidence.", "The gap depends on the order: in r²SCAN+rVV10 and on the same k-points, another state, with opposed spins and no net moment, has a gap that is 0.09 eV wider."]}, "run_times": {"this_property": ["r²SCAN+rVV10 single point with band energies, 6 runs (12 atoms, 108 k-points, spin-polarised): from 51 s (bands at 320 k-points) to 2.2 min (bands at 272 k-points) on 16 vCPUs, summing to 8.8 min.", "BoltzTraP2, band interpolation and Boltzmann transport (12 atoms, 11 bands, 549 irreducible k-points): 6 s on 4 vCPUs (Intel Xeon).", "Together these used 2.4 vCPU-hours."]}}